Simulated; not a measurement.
{"formula": "NiV(PO4)2", "space_group": "P2_1/m", "property": "infrared spectrum", "method": {"name": "PBEsol+U (U = 6.2 eV on Ni and 2.4 eV on V), from the harmonic vibrations at Γ and the Born charges", "program": "dft", "known_error": "In our tests of r²SCAN on 200 measured infrared and Raman lines of 41 crystals, half of the frequencies were within 1.6% and nine in ten within 7%, soft ones worst, but no intensity was compared with a measurement; none of those tests was in PBEsol+U."}, "notes": ["By symmetry, the optical modes are 22Ag + 14Bg, seen in Raman spectra alone; and 13Au + 20Bu, seen in infrared spectra alone.", "The lines are at their harmonic, transverse frequencies. Stability away from Γ wasn't calculated. Only some are described one by one, mostly the strongest. Intensities are areas, averaged over directions and for a mole of the formula as it's written. A relative one has the largest as 100, and is null where symmetry forbids the line. Brackets give the direction of the field that is absorbed. Only the main shares of the kinetic energy are given. A line with no motion named may still stretch bonds.", "The remaining notes are on the crystal's structure and ground state.", "In our tests on oxides, the gap in r²SCAN with a U missed measured ones by 0.5 eV on average, and was about as often too wide as too narrow.", "r²SCAN+U can choose the wrong magnetic order, or give one to a crystal that really has none."], "values": {"infrared_active_lines": 33, "strongest_line_cm-1": 892, "its_intensity_km_per_mol": 2429, "total_intensity_km_per_mol": 12080, "highest_polar_longitudinal_frequency_cm-1": 1269, "lines": [{"frequency_cm-1": 75, "symmetry": "Ag", "relative_intensity": null, "raman_active": true, "kinetic_energy": "O 44%, P 20%, Ni 19%"}, {"frequency_cm-1": 402, "symmetry": "Bu (⊥ b)", "relative_intensity": 40, "raman_active": false, "kinetic_energy": "O 48%, V 47%"}, {"frequency_cm-1": 602, "symmetry": "Bu (⊥ b)", "relative_intensity": 22, "raman_active": false, "kinetic_energy": "O 74%, P 25%", "motion": "bends PO₄ groups"}, {"frequency_cm-1": 883, "symmetry": "Au (∥ b)", "relative_intensity": 26, "raman_active": false, "kinetic_energy": "O 63%, P 36%", "motion": "stretches P–O antisymmetrically"}, {"frequency_cm-1": 892, "symmetry": "Bu (⊥ b)", "relative_intensity": 100, "raman_active": false, "kinetic_energy": "O 81%, P 19%", "motion": "stretches P–O"}, {"frequency_cm-1": 915, "symmetry": "Bu (⊥ b)", "relative_intensity": 22, "raman_active": false, "kinetic_energy": "O 81%, P 19%", "motion": "stretches P–O"}, {"frequency_cm-1": 934, "symmetry": "Bu (⊥ b)", "relative_intensity": 21, "raman_active": false, "kinetic_energy": "O 86%", "motion": "stretches P–O"}, {"frequency_cm-1": 936, "symmetry": "Au (∥ b)", "relative_intensity": 40, "raman_active": false, "kinetic_energy": "O 60%, P 40%", "motion": "stretches P–O antisymmetrically"}, {"frequency_cm-1": 1000, "symmetry": "Bu (⊥ b)", "relative_intensity": 37, "raman_active": false, "kinetic_energy": "O 78%, P 21%", "motion": "stretches P–O antisymmetrically"}, {"frequency_cm-1": 1230, "symmetry": "Bu (⊥ b)", "relative_intensity": 31, "raman_active": false, "kinetic_energy": "O 61%, P 39%", "motion": "stretches P–O antisymmetrically"}], "all_absorbing_lines_cm-1": [154, 169, 186, 193, 201, 217, 243, 282, 292, 298, 304, 307, 336, 362, 379, 402, 435, 472, 482, 510, 525, 558, 602, 608, 652, 883, 892, 915, 934, 936, 1000, 1153, 1230], "their_relative_intensities": [1, 1, 3, 6, 5, 1, 6, 0, 10, 8, 5, 3, 0, 2, 19, 40, 3, 5, 11, 15, 14, 3, 22, 5, 15, 26, 100, 22, 21, 40, 37, 20, 31]}, "structure": {"cell": {"a": 4.769, "b": 5.767, "c": 9.713, "beta": 88.18}, "sites": [["Ni", "2e", 0.0542, 0.25, 0.2321], ["V", "2e", 0.4678, 0.25, 0.7285], ["P", "2e", 0.5907, 0.25, 0.407], ["P", "2e", 0.8776, 0.25, 0.9074], ["O", "2e", 0.1918, 0.25, 0.8649], ["O", "2e", 0.2793, 0.25, 0.3969], ["O", "2e", 0.6572, 0.25, 0.5654], ["O", "2e", 0.8391, 0.25, 0.0596], ["O", "4f", 0.2765, 0.5464, 0.1671], ["O", "4f", 0.2586, 0.5389, 0.6613]], "relaxed_in": "r²SCAN+U (U = 2.4 eV on Ni and 1 eV on V)", "starting_structure": "a calculated one from the Materials Project"}, "ground_state": {"method": "r²SCAN+U", "program": "dft", "energy_above_hull_meV_per_atom": 45, "magnetic_order": "antiferromagnetic"}, "notes_on_the_results": {"notes": ["Perturbation theory here doesn't take r²SCAN+U with spin, so the crystal was relaxed again in PBEsol+U, with a U of 6.2 eV on Ni and 2.4 eV on V. These results are for that crystal, and the structure that is given is the one from which it began. The new cell is 0.6% larger, and its gap on the k-mesh is 1.39 eV.", "The Born charges, as means over directions and each element's atoms, are 2.44 for Ni, 4.72 for V, 4.01 for P and −1.90 for O."]}, "run_times": {"this_property": ["PBEsol+U single point, 3 runs (48 atoms, spin-polarised): from 26 s (16 k-points) to 72 s (72 k-points) on 16 vCPUs, summing to 2.4 min.", "PBEsol+U search for the lowest filling of the orbitals (48 atoms, 8 k-points, spin-polarised, light settings): 3.4 min on 4 vCPUs (AMD EPYC).", "PBEsol+U relaxation (48 atoms, 16 k-points, spin-polarised, 7 steps): 2.6 min on 16 vCPUs (AMD EPYC).", "PBEsol+U single point with band energies, 3 runs (48 atoms, 72 k-points, spin-polarised): from 33 s (bands at 15 k-points) to 63 s (bands at 68 k-points) on 16 vCPUs (AMD EPYC), summing to 2.3 min.", "PBEsol+U DFPT Γ-point phonons, permittivity and Born charges with their ground state (48 atoms, 48 k-points, 192-point k-mesh for the field's response in a reduced basis, spin-polarised): 2.2 h on 32 vCPUs (AMD EPYC).", "Together these used 72 vCPU-hours."]}}